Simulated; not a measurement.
{"formula": "Ba3Y2MoO9", "space_group": "Immm", "property": "elastic stiffness", "method": {"name": "r²SCAN, from the stresses under small strains with the atoms relaxed, at 0 K", "program": "dft", "known_error": "In our tests of r²SCAN on semiconductors and insulators without moments, the bulk modulus was typically 6% from the measured one (167 crystals), and the shear modulus 4%, mostly too high (57)."}, "notes": ["The remaining notes are on the crystal's structure and ground state.", "The gap in r²SCAN is typically 20 to 30% too narrow, by our tests."], "caution": "Some of these results are doubtful; see the notes after them.", "structure": {"cell": {"a": 6.029, "b": 8.54, "c": 18.07}, "sites": [["Ba", "4g", 0, 0.2381, 0], ["Ba", "8l", 0, 0.259, 0.3382], ["Y", "2b", 0, 0.5, 0.5], ["Y", "2c", 0.5, 0.5, 0], ["Y", "4i", 0, 0, 0.1719], ["Mo", "4j", 0.5, 0, 0.3348], ["O", "4h", 0, 0.2463, 0.5], ["O", "8l", 0, 0.2731, 0.1701], ["O", "8m", 0.2501, 0, 0.0899], ["O", "8m", 0.2698, 0, 0.2613], ["O", "8m", 0.2757, 0, 0.4108]], "relaxed_in": "r²SCAN", "starting_structure": "a calculated one from the Materials Project"}, "values": {"bulk_modulus_GPa": null, "shear_modulus_GPa": null, "young_modulus_GPa": null, "poisson_ratio": null, "elastically_stable": null, "elastic_constants_GPa": null, "density_g_per_cm3": 5.92}, "ground_state": {"method": "r²SCAN", "program": "dft", "energy_above_hull_meV_per_atom": 22, "magnetic_order": "none"}, "notes_on_the_results": {"notes": ["A strain of about 1% moves atoms by up to 0.46 Å, and that cell ends about 7 meV per atom below the relaxed crystal. So the crystal is unstable, or only a small barrier keeps it from a lower structure, and there are no reliable elastic constants. Atoms of the site O3, counting that element's sites in the structure's order, move furthest, one of them roughly along [20−1], under the strain ε₂ = +1%, ε₅ = −1.5% (x along a and y in the plane of a and b).", "A linear fit to the stresses all the same gives, in GPa, C₁₁ = 214, C₁₂ = 68.6, C₁₃ = 95.5, C₂₂ = 271, C₂₃ = 68.1, C₃₃ = 216, C₄₄ = 60.1, C₅₅ = 55.0, C₆₆ = 39.8 (atoms relaxed under strains of about 1%, x along a and y in the plane of a and b). Hill's mean of those gives a bulk modulus of 129 GPa and a shear modulus of 59.8 GPa. These numbers may be far off, and don't count as results.", "That fit includes the lower structure's stress, so its numbers aren't this crystal's.", "The remaining notes are on the crystal's structure and ground state.", "The crystal lies 22 meV per atom above another structure of this formula, one built by analogy with a form of Ba₃Er₂MoO₉, in space group C2/c."]}, "run_times": {"this_property": ["r²SCAN relaxation in a fixed cell for the elastic constants, 5 runs (30 atoms, 48 k-points): from 58 s (8 steps) to 86 s (9 steps) on 16 vCPUs (Intel Xeon), summing to 5.9 min.", "r²SCAN relaxation in a fixed cell for the elastic constants (30 atoms, 48 k-points, 9 steps): 5 s on one H100 GPU.", "Together these used 95 vCPU-minutes and 5 s of an H100."]}}